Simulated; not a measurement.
{"formula": "Ba2Hf3O8", "space_group": "C2/m", "property": "Seebeck coefficient against doping and temperature", "of": {"carriers": "electrons"}, "method": {"name": "Boltzmann equation at a constant relaxation time, on r²SCAN's bands with spin–orbit coupling", "program": "The DFT code and BoltzTraP2 26.3.1", "known_error": "In our only tests with gaps over 1 eV in r²SCAN, on three oxides and TiCoSb, whose gaps reach 2.2 eV, it fell short of all 14 measured coefficients, typically by a third."}, "notes": ["BoltzTraP2 interpolated the bands from 389 k-points that symmetry leaves distinct, and misses further points near the edges by about 1 meV.", "Each mass is that of one parabolic band with as many electrons and the same conductivity or Seebeck coefficient.", "The values without an axis are for grains of all orientations side by side. In so low a symmetry the axes are the conductivity's principal ones, which are found anew at each doping and temperature.", "While one sign of carrier conducts, the coefficient depends on how the relaxation time changes with energy, and not on its length. The second set of values has scattering in proportion to the density of states, which in doped crystals missed measurements by more, nearly always falling short, and sometimes had the wrong sign.", "The highest power factor is sought among the dopings of 10¹⁷ to 10²¹ per cm³ that give the coefficient the carriers' own sign, and leave the Fermi level within 0.5 eV of the gap.", "Doping only moves the Fermi level in the static crystal's bands, which is crude at 10²¹ per cm³. Phonon drag and polarons are left out, and whether the crystal can be so doped or so heated isn't calculated.", "The remaining notes are on the crystal's structure and ground state.", "The gap in r²SCAN is typically 20 to 30% too narrow, by our tests."], "values": {"net_doping_per_cm3": [1e+18, 1e+19, 1e+20, 1e+21], "seebeck_coefficient_microvolt_per_K": {"300 K": [-524, -331, -174, -66], "600 K": [-663, -466, -277, -118], "900 K": [-727, -529, -334, -155]}, "seebeck_coefficient_with_scattering_by_density_of_states_microvolt_per_K": {"300 K": [-420, -227, -65, -39], "600 K": [-548, -352, -169, -67], "900 K": [-630, -433, -243, -102]}, "seebeck_coefficient_by_axis_microvolt_per_K": {"best conducting": {"300 K": [-526, -333, -175, -69], "600 K": [-668, -470, -282, -126], "900 K": [-735, -537, -342, -164]}, "second": {"300 K": [-520, -327, -171, -62], "600 K": [-654, -457, -268, -99], "900 K": [-706, -508, -312, -125]}, "third": {"300 K": [-519, -328, -177, -52], "600 K": [-658, -460, -272, -115], "900 K": [-727, -529, -334, -161]}}, "conductivity_over_relaxation_time_1e18_per_ohm_m_s": {"300 K": [0.032, 0.31, 2.8, 19], "600 K": [0.024, 0.24, 2.3, 18], "900 K": [0.02, 0.2, 1.9, 17]}, "conductivity_over_relaxation_time_by_axis_1e18_per_ohm_m_s": {"best conducting": {"300 K": [0.059, 0.58, 5.3, 37], "600 K": [0.045, 0.45, 4.3, 36], "900 K": [0.039, 0.39, 3.8, 34]}, "second": {"300 K": [0.025, 0.25, 2.2, 15], "600 K": [0.018, 0.18, 1.7, 13], "900 K": [0.014, 0.14, 1.4, 11]}, "third": {"300 K": [0.012, 0.11, 1.0, 6.4], "600 K": [0.0083, 0.083, 0.79, 6.0], "900 K": [0.0069, 0.068, 0.67, 5.7]}}, "fermi_level_above_the_conduction_band_bottom_eV": {"300 K": [-0.08, -0.02, 0.05, 0.18], "600 K": [-0.25, -0.13, 0.0, 0.16], "900 K": [-0.45, -0.27, -0.08, 0.13]}, "conductivity_mass_in_electron_masses": {"300 K": [0.88, 0.9, 1.0, 1.5], "600 K": [1.2, 1.2, 1.2, 1.5], "900 K": [1.4, 1.4, 1.5, 1.7]}, "seebeck_mass_in_electron_masses": {"300 K": [1.3, 1.3, 1.7, 2.2], "600 K": [1.9, 1.9, 2.0, 2.2], "900 K": [2.0, 2.0, 2.1, 2.1]}, "highest_power_factor_over_relaxation_time_1e10_W_per_m_K2_s": {"300 K": 11, "600 K": 27, "900 K": 41}, "doping_at_that_power_factor_per_cm3": {"300 K": 3e+20, "600 K": 6e+20, "900 K": 9e+20}, "seebeck_coefficient_at_that_power_factor_microvolt_per_K": {"300 K": -114, "600 K": -147, "900 K": -160}, "gap_of_these_bands_eV": 4.68}, "structure": {"cell": {"a": 12.556, "b": 6.561, "c": 5.521, "beta": 110.33}, "sites": [["Ba", "4i", 0.2811, 0, 0.8343], ["Hf", "2a", 0, 0, 0], ["Hf", "4h", 0, 0.2616, 0.5], ["O", "4i", 0.0907, 0, 0.402], ["O", "4i", 0.3995, 0, 0.5268], ["O", "8j", 0.0947, 0.2153, 0.8855]], "relaxed_in": "r²SCAN", "starting_structure": "a calculated one from the Alexandria database"}, "ground_state": {"method": "r²SCAN", "program": "dft", "energy_above_hull_meV_per_atom": 104, "magnetic_order": "none"}, "notes_on_the_results": {"notes": ["The bands have a gap of 4.68 eV, against a gap of 4.68 eV without spin–orbit coupling.", "Within 0.3 eV of their bottom, the conduction bands have minima at Γ (one valley), at a point near k = (0.01, 0.12, −0.5) (2 valleys, 0.08 eV higher) and at the zone-boundary point k = (0, 0, 0.5) (one valley, 0.20 eV higher). Here k is in the reciprocal axes of the conventional cell. Valleys with a barrier of under 15 meV between them count as one."]}, "run_times": {"this_property": ["r²SCAN+SOC single point with band energies, 4 runs (13 atoms, 48 k-points): from 26 s (bands at 59 k-points) to 48 s (bands at 148 k-points) on 16 vCPUs (AMD EPYC), summing to 2.4 min.", "BoltzTraP2, band interpolation and Boltzmann transport (13 atoms, 13 bands, 389 irreducible k-points): 7 s on 4 vCPUs (AMD EPYC).", "BoltzTraP2, band interpolation and search for valleys (13 atoms, 13 bands, 389 irreducible k-points): 3 s on 4 vCPUs (AMD EPYC).", "Together these used 39 vCPU-minutes."]}}